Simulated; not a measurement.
{"material": "amorphous In₆₁Hf₂₈W₁₁ oxide", "family": "amorphous oxide semiconductors", "design": {"base": "In", "second": "W", "second_percent": 11, "third": "Hf", "third_percent": 28, "fourth": null, "fourth_percent": 0}, "nominal_atomic_percent": {"Hf": 9.98, "In": 21.75, "O": 64.35, "W": 3.92}, "method": "One cell of this glass, which learned potentials quenched from the melt and DFT then relaxed. One cell's values scatter about the glass's. Springs kept the hot anions from pairing. So fast a quench leaves more disorder than a real glass has, and the composition may really crystallise or unmix. VASP then calculated the cells in r²SCAN+rVV10 at one k-point, without spin. A cell counts as relaxed if no force is over 0.15 eV/Å. A learned potential proposes how the ions follow a strain or a field, and directions in which it slides are pinned. That can leave one cell's modulus a fifth too high. The moduli are Voigt's averages, an upper bound. Neighbours are counted within 1.32 times the cation's usual distance to its three nearest anions, and their means are over the cations. The mean bond length averages each kind of bond's median. The formation energy is from the elements' crystals and molecules, whose runs had their own cutoff and k-meshes, with no correction. The electrons' responses are plain r²SCAN's. The spectrum is of independent electrons on a finer mesh, with the empty bands raised by HSE06's shift. Tauc's line is fitted where α is 30,000 to 200,000 per cm, and no gap is given where it ends well below the cells' lowest transitions. The index is at 633 nm, from ε∞ in a finite field, with that spectrum's dispersion.", "check_against_measurements": {"summary": "Against measurements on dense films and bulk glasses of oxides and oxynitrides, this method's mean error, and its root-mean-square error in a change, were: density 1% low and 5% (45 cases); Young's modulus 18% low and 21% (29 cases); index 1% high and 3% (34 cases); dielectric constant κ 3% low and 37% (76 cases); Tauc gap 13% low and 23% (31 cases, and 1 with no value). Over amorphous materials of all sorts, they were 1% high and 2% for 50 bond lengths, and 1% high and 13% for 53 coordination numbers. No formation energy or thermal conductivity was compared.", "properties": {"density": {"bar": "met", "least_change_taken_as_resolved": "12%"}, "Young's modulus": {"bar": "missed, with an error in a change of 21% (23% among films), against a bar of 11% and 64% for predicting no change", "least_change_taken_as_resolved": "26%"}, "refractive index": {"bar": "missed, with an error in a change of 4.1% among films, against a bar of 3.5% and 19% for predicting no change", "least_change_taken_as_resolved": "7%"}, "dielectric constant κ": {"bar": "missed, with an error in a change of 37% (45% among films), against a bar of 15% and 90% for predicting no change", "least_change_taken_as_resolved": "57%"}, "mean bond length": {"bar": "missed, with an error in a change of 2.7% among films, against a bar of 2% and 22% for predicting no change", "least_change_taken_as_resolved": "4%"}, "mean coordination number": {"bar": "missed, with an error in a change of 13% (15% among films), against a bar of 10% and 69% for predicting no change", "least_change_taken_as_resolved": "17%"}}}, "atoms_in_the_cell": {"Hf": 10, "In": 22, "O": 65, "W": 4}, "density_g_per_cm3": 7.442, "youngs_modulus_gpa": 92.699, "mean_coordination": 5.667, "mean_bond_length_angstrom": 2.094, "formation_energy_ev_per_atom": -2.403, "bulk_modulus_gpa": 87.572, "shear_modulus_gpa": 35.018, "failures": [], "structure_from_the_learned_potential": {"cubic_cell_side_angstrom": 11.104, "positions_angstrom": {"Hf": [[3.662, 1.994, 7.877], [4.454, 1.053, 2.91], [2.673, 5.438, 9.299], [4.117, 3.587, 4.789], [2.543, 9.123, 3.315], [8.872, 4.914, 5.192], [10.827, 5.993, 10.433], [10.546, 8.315, 5.223], [1.204, 1.029, 1.469], [10.313, 9.513, 1.931]], "In": [[1.425, 0.671, 4.923], [6.96, 3.577, 2.885], [7.448, 9.698, 4.036], [0.758, 3.132, 6.879], [7.104, 1.276, 9.125], [9.689, 2.928, 0.309], [2.841, 6.375, 5.73], [5.286, 6.538, 3.445], [0.253, 6.478, 2.289], [8.157, 6.963, 2.06], [4.057, 2.182, 10.888], [8.983, 4.027, 8.326], [0.724, 0.904, 9.082], [7.41, 9.042, 10.509], [9.597, 1.49, 3.505], [1.947, 9.477, 6.902], [9.316, 0.077, 6.74], [5.641, 5.269, 7.22], [1.127, 8.854, 10.267], [0.665, 3.899, 3.82], [7.185, 0.552, 1.428], [3.075, 4.637, 1.458]], "O": [[0.081, 7.732, 0.582], [8.628, 3.204, 4.267], [11.071, 2.644, 2.195], [9.146, 9.047, 6.613], [2.876, 8.218, 1.47], [0.644, 8.422, 3.284], [7.585, 4.622, 6.771], [4.729, 6.466, 1.226], [0.096, 2.26, 4.968], [2.961, 10.891, 2.295], [6.2, 4.924, 9.225], [2.213, 3.689, 8.39], [0.827, 9.978, 8.582], [4.344, 6.794, 10.004], [7.33, 0.138, 7.485], [8.978, 10.945, 2.218], [4.868, 5.563, 5.292], [8.644, 0.151, 4.811], [9.693, 5.678, 1.134], [6.609, 8.046, 2.986], [8.896, 8.725, 9.077], [7.033, 6.885, 10.989], [0.645, 10.277, 0.669], [0.089, 1.535, 10.948], [10.21, 4.286, 6.663], [1.226, 7.66, 6.019], [6.013, 10.906, 3.052], [0.125, 10.196, 5.805], [5.991, 9.425, 8.909], [1.821, 5.347, 2.884], [3.957, 8.94, 7.2], [3.184, 9.144, 10.132], [4.531, 4.533, 2.978], [5.386, 1.66, 1.242], [9.399, 6.796, 6.133], [3.544, 7.6, 4.091], [1.17, 6.866, 9.196], [3.636, 6.007, 7.634], [5.215, 2.064, 9.201], [1.542, 5.294, 0.052], [1.923, 1.285, 6.982], [10.493, 4.127, 9.896], [6.528, 4.398, 0.9], [8.264, 2.357, 1.75], [2.727, 10.169, 5.003], [2.138, 4.321, 5.412], [10.471, 5.608, 4.026], [6.32, 9.32, 5.798], [6.922, 7.201, 7.612], [0.342, 0.119, 3.079], [9.369, 6.202, 8.809], [10.32, 1.61, 7.82], [2.787, 2.403, 1.455], [5.605, 2.426, 3.995], [9.294, 8.454, 3.601], [3.038, 1.95, 4.195], [8.212, 2.837, 9.797], [7.561, 11.092, 10.646], [7.433, 5.533, 3.563], [2.728, 1.214, 9.616], [4.621, 3.333, 6.723], [8.758, 8.664, 0.963], [4.037, 4.365, 10.682], [5.53, 9.188, 0.562], [4.643, 0.4, 7.073]], "W": [[5.487, 9.91, 7.262], [4.142, 8.177, 0.194], [5.827, 5.534, 10.856], [8.63, 7.543, 7.735]]}}, "structure_relaxed_by_dft": {"cubic_cell_side_angstrom": 11.074, "positions_angstrom": {"Hf": [[3.65, 1.971, 7.879], [4.434, 1.057, 2.918], [2.68, 5.439, 9.275], [4.112, 3.578, 4.797], [2.549, 9.107, 3.285], [8.849, 4.908, 5.153], [10.785, 5.963, 10.394], [10.527, 8.277, 5.205], [1.202, 1.045, 1.444], [10.283, 9.487, 1.923]], "In": [[1.395, 0.67, 4.904], [6.902, 3.551, 2.884], [7.432, 9.677, 4.017], [0.798, 3.169, 6.844], [7.099, 1.274, 9.094], [9.656, 2.983, 0.339], [2.862, 6.392, 5.717], [5.3, 6.527, 3.433], [0.302, 6.46, 2.254], [8.156, 6.929, 2.042], [4.049, 2.18, 10.876], [9.0, 3.937, 8.271], [0.684, 0.942, 9.056], [7.366, 9.015, 10.477], [9.561, 1.495, 3.5], [1.944, 9.481, 6.882], [9.276, 0.063, 6.732], [5.649, 5.251, 7.205], [1.089, 8.837, 10.214], [0.698, 3.892, 3.808], [7.159, 0.548, 1.415], [3.095, 4.644, 1.473]], "O": [[0.04, 7.714, 0.57], [8.581, 3.181, 4.265], [11.056, 2.661, 2.189], [9.157, 9.016, 6.616], [2.823, 8.16, 1.45], [0.656, 8.404, 3.271], [7.584, 4.584, 6.746], [4.709, 6.441, 1.225], [0.089, 2.267, 4.962], [2.952, 10.872, 2.259], [6.202, 4.879, 9.197], [2.229, 3.675, 8.388], [0.8, 9.981, 8.546], [4.346, 6.774, 9.961], [7.263, 0.102, 7.462], [8.924, 10.902, 2.238], [4.872, 5.551, 5.277], [8.59, 0.17, 4.813], [9.676, 5.604, 1.108], [6.619, 8.025, 2.969], [8.862, 8.716, 9.049], [7.014, 6.878, 10.951], [0.646, 10.249, 0.655], [0.048, 1.545, 10.927], [10.217, 4.31, 6.618], [1.226, 7.642, 6.011], [5.962, 10.853, 3.043], [0.112, 10.177, 5.764], [5.923, 9.393, 8.917], [1.869, 5.363, 2.918], [3.938, 8.873, 7.144], [3.153, 9.109, 10.088], [4.581, 4.494, 2.975], [5.392, 1.705, 1.268], [9.339, 6.781, 6.096], [3.565, 7.602, 4.067], [1.16, 6.839, 9.156], [3.642, 5.979, 7.615], [5.196, 2.028, 9.19], [1.551, 5.319, 0.083], [1.889, 1.28, 6.99], [10.518, 4.093, 9.835], [6.545, 4.39, 0.903], [8.24, 2.354, 1.757], [2.721, 10.153, 4.976], [2.151, 4.319, 5.415], [10.457, 5.596, 3.991], [6.321, 9.266, 5.784], [6.88, 7.186, 7.603], [0.323, 0.127, 3.045], [9.347, 6.165, 8.785], [10.213, 1.642, 7.807], [2.787, 2.412, 1.474], [5.589, 2.386, 4.04], [9.283, 8.426, 3.583], [3.006, 1.956, 4.193], [8.185, 2.842, 9.797], [7.57, 11.06, 10.608], [7.436, 5.517, 3.551], [2.7, 1.202, 9.626], [4.613, 3.31, 6.725], [8.721, 8.647, 0.952], [4.038, 4.356, 10.655], [5.485, 9.181, 0.582], [4.59, 0.369, 7.051]], "W": [[5.472, 9.862, 7.242], [4.114, 8.148, 0.187], [5.82, 5.509, 10.819], [8.603, 7.508, 7.722]]}}, "run_times": ["melt and quench on the learned potential PET-MAD-S 1.6 (with VASP's single points, to correct its pressure), 6 runs (101 atoms): 2,934 to 4,639 s each on 16 vCPUs (AMD EPYC, Intel Xeon).", "r²SCAN+rVV10 relaxation in VASP, 6 runs (101 atoms): 403 to 5,410 s each on 16 vCPUs (AMD EPYC, Intel Xeon).", "r²SCAN response to a field in VASP, 4 runs (101 atoms): 1,855 to 3,343 s each on 16 vCPUs (AMD EPYC, Intel Xeon).", "r²SCAN+rVV10 force constants in VASP, 4 runs (101 atoms): 1,004 to 1,304 s each on 16 vCPUs (AMD EPYC).", "r²SCAN+rVV10 elastic constants in VASP, 6 runs (101 atoms): 1,578 to 2,633 s each on 16 vCPUs (AMD EPYC, Intel Xeon).", "HSE06 levels in VASP, 4 runs (101 atoms): 278 to 521 s each on 16 vCPUs (AMD EPYC, Intel Xeon).", "r²SCAN optical spectrum in VASP, 4 runs (101 atoms): 1,489 to 2,108 s each on 16 vCPUs (AMD EPYC)."]}